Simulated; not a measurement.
{"material": "amorphous Zn₀.₉Y₀.₁O₁.₀₅ on 4H-SiC", "family": "amorphous insulators on GaN and silicon carbide", "design": {"channel": "4H-SiC", "host": "Zn", "guest": "Y", "share": 0.1, "nitrogen": 0}, "what": "one cell of amorphous Zn₀.₉Y₀.₁O₁.₀₅", "formula": "Y6Zn58O67", "method": "Quenched from the melt with the learned potential PET-MAD, which also gave the vibrations, and relaxed with its cell in r²SCAN (our DFT code). The gap with vibrations is from one snapshot, so its difference from the gap at rest is noisy. A gap is at Γ. It passes over one filled level for every 20 anions, and up to as many empty ones that are spread over fewer than ten atoms. The optical permittivity is from r²SCAN in VASP.", "check_against_measurements": {"summary": "Barriers for holes were compared with 18 photoemission values from three groups, mostly of simple oxides on GaN. A change of insulator within one group's values was 0.63 eV off, against 1.03 eV for predicting no change, but among the metal oxides alone it was hardly better than predicting no change. Barriers for electrons failed the same check (1.6 eV off, no better than no change), and oxynitrides, the interface's own dipole and the other properties are unchecked.", "properties": {"barrier for holes": {"bar": "missed, with an error in a change of 0.63 eV, where 0.5 was allowed and predicting no change gives 1.03", "least_change_taken_as_resolved": "0.65 eV"}}, "failed": {"barrier for electrons": "an error in a change of 1.63 eV, against a bar of 0.50 and 1.60 for predicting no change"}}, "known_limit": "Against 12 measured cases on GaN and SiC, ten of this method's conduction edges were within about 0.8 eV, as often high as low. MgO's was about 3 eV too low, and that of an oxide of Al and Ti 1.5 eV too high. So a change in the barrier for electrons between insulators was no better than predicting none.", "caveats": ["By our own rule, a cell is partly crystallised if its cations' strongest Bragg peak is over half a perfect crystal's. Glassy ones have 0.15 to 0.4 of it, and some lie between.", "The hybrid's gaps of these glasses can miss those of real films by about 2 eV either way. Silica's is 9.9 eV against a measured 8.9 (Afanas'ev and Stesmans, 2000), and MgO's barriers on GaN are 2.3 eV for holes and 0.1 for electrons, against a measured 1.2 and 2.8 (Supardan and colleagues, 2019)."], "quench_ps": 15.3, "partly_crystallised": false, "density_g_cm3": 5.33, "optical_permittivity_zz": 4.19, "gap_ev": {"r2scan": 1.593, "hse06": 2.76, "dielectric_dependent_pbe0": 3.376, "dielectric_dependent_pbe0_with_vibrations": 3.218}, "cations": {"Y": {"anions_around": 6.167, "median_bond_angstrom": 2.318}, "Zn": {"anions_around": 3.914, "median_bond_angstrom": 1.975}}, "largest_force_left_ev_angstrom": 0.021, "structure_from_learned_potential": {"lattice_angstrom": [[11.926, 0.0, 0.0], [0.0, 11.926, 0.0], [0.0, 0.0, 11.926]], "sites_fractional": [["Zn", 0.0149, 0.6592, 0.7619], ["O", 0.224, 0.6568, 0.4219], ["O", 0.0925, 0.7563, 0.653], ["Zn", 0.3108, 0.0777, 0.1975], ["Zn", 0.6773, 0.6802, 0.4759], ["Zn", 0.3447, 0.9173, 0.3751], ["O", 0.145, 0.4212, 0.7721], ["O", 0.0329, 0.5906, 0.063], ["Zn", 0.2111, 0.2467, 0.4577], ["O", 0.9788, 0.0386, 0.1627], ["Y", 0.1654, 0.9848, 0.9423], ["Zn", 0.9113, 0.5527, 0.5174], ["O", 0.223, 0.9651, 0.2706], ["Y", 0.9811, 0.3195, 0.3274], ["Zn", 0.4831, 0.0705, 0.4934], ["O", 0.4255, 0.4943, 0.5497], ["Zn", 0.4826, 0.3529, 0.8818], ["Zn", 0.6401, 0.5018, 0.0811], ["O", 0.8759, 0.4311, 0.9163], ["Zn", 0.708, 0.6904, 0.9116], ["Zn", 0.658, 0.8919, 0.0577], ["Zn", 0.7019, 0.2853, 0.2684], ["O", 0.5144, 0.7149, 0.4585], ["Zn", 0.9789, 0.4104, 0.7956], ["O", 0.8181, 0.8856, 0.021], ["O", 0.665, 0.5592, 0.8139], ["Zn", 0.6704, 0.8955, 0.3716], ["O", 0.7079, 0.2606, 0.5472], ["O", 0.3694, 0.7132, 0.647], ["O", 0.7569, 0.4107, 0.1677], ["O", 0.5041, 0.1866, 0.9066], ["O", 0.3127, 0.9973, 0.0535], ["O", 0.2426, 0.4455, 0.1297], ["O", 0.7236, 0.5599, 0.574], ["O", 0.1061, 0.8473, 0.0502], ["Zn", 0.9579, 0.8788, 0.1104], ["O", 0.3677, 0.9493, 0.5333], ["Zn", 0.0835, 0.0292, 0.2953], ["Zn", 0.9474, 0.1458, 0.0448], ["Zn", 0.2594, 0.5224, 0.8459], ["Zn", 0.1112, 0.7198, 0.5072], ["O", 0.3029, 0.7074, 0.0565], ["Y", 0.5117, 0.5851, 0.7008], ["Zn", 0.7957, 0.5873, 0.7206], ["O", 0.428, 0.9815, 0.8055], ["O", 0.9953, 0.2982, 0.1222], ["O", 0.0847, 0.169, 0.3928], ["O", 0.3867, 0.8151, 0.2629], ["O", 0.6372, 0.8322, 0.2163], ["Zn", 0.5329, 0.1042, 0.766], ["O", 0.11, 0.3891, 0.4659], ["Zn", 0.8488, 0.3439, 0.0541], ["Zn", 0.3454, 0.5723, 0.1369], ["O", 0.9002, 0.9027, 0.7332], ["Zn", 0.835, 0.2231, 0.6516], ["Zn", 0.7406, 0.1345, 0.8742], ["O", 0.6103, 0.3769, 0.9806], ["O", 0.1589, 0.6529, 0.8451], ["Zn", 0.7609, 0.4971, 0.3028], ["O", 0.9123, 0.7679, 0.2247], ["O", 0.7717, 0.8147, 0.4752], ["Zn", 0.6111, 0.213, 0.0377], ["O", 0.6964, 0.6375, 0.3147], ["O", 0.7294, 0.2663, 0.7745], ["Zn", 0.8967, 0.5871, 0.9773], ["O", 0.7873, 0.1912, 0.0149], ["O", 0.5759, 0.0298, 0.0595], ["O", 0.6746, 0.0168, 0.7881], ["Zn", 0.9101, 0.81, 0.3884], ["Zn", 0.7332, 0.1252, 0.4522], ["O", 0.0465, 0.4891, 0.2668], ["O", 0.509, 0.5968, 0.1025], ["Zn", 0.3629, 0.6383, 0.495], ["Zn", 0.4748, 0.8278, 0.5796], ["O", 0.3216, 0.3699, 0.9081], ["Zn", 0.2787, 0.8481, 0.1459], ["O", 0.8696, 0.68, 0.8416], ["Zn", 0.4418, 0.0411, 0.9664], ["Zn", 0.0454, 0.1353, 0.7665], ["Zn", 0.5725, 0.049, 0.2191], ["Zn", 0.1456, 0.6961, 0.0015], ["Zn", 0.4526, 0.6829, 0.9707], ["Zn", 0.4502, 0.2314, 0.2945], ["O", 0.4687, 0.1677, 0.6273], ["O", 0.9823, 0.6649, 0.4256], ["O", 0.1006, 0.0491, 0.6298], ["O", 0.7085, 0.0384, 0.3074], ["Zn", 0.2456, 0.7521, 0.7395], ["O", 0.7551, 0.6238, 0.0553], ["O", 0.6213, 0.9926, 0.5083], ["O", 0.3186, 0.236, 0.1824], ["Y", 0.5145, 0.6927, 0.2688], ["Zn", 0.1049, 0.3633, 0.6226], ["O", 0.6034, 0.7944, 0.6798], ["Zn", 0.3886, 0.3409, 0.6059], ["Zn", 0.5539, 0.877, 0.81], ["Zn", 0.9957, 0.0695, 0.5068], ["O", 0.4427, 0.0665, 0.3275], ["Zn", 0.0543, 0.9068, 0.6958], ["Zn", 0.3065, 0.3128, 0.0498], ["O", 0.5015, 0.3884, 0.724], ["Zn", 0.7196, 0.4123, 0.5028], ["O", 0.4072, 0.5886, 0.848], ["O", 0.9908, 0.0622, 0.9069], ["O", 0.3917, 0.5324, 0.2965], ["O", 0.6255, 0.3999, 0.3682], ["O", 0.9472, 0.5288, 0.6749], ["O", 0.9609, 0.9638, 0.3842], ["O", 0.8632, 0.4363, 0.4168], ["O", 0.5748, 0.2218, 0.1971], ["Zn", 0.138, 0.5301, 0.3932], ["Y", 0.2887, 0.0463, 0.6833], ["Y", 0.7471, 0.9246, 0.6312], ["O", 0.2066, 0.1356, 0.8324], ["Zn", 0.2994, 0.3938, 0.273], ["O", 0.8342, 0.2138, 0.3291], ["O", 0.2023, 0.9054, 0.7851], ["Zn", 0.7169, 0.4076, 0.8591], ["Zn", 0.4819, 0.4495, 0.4057], ["O", 0.8457, 0.0813, 0.5698], ["O", 0.9827, 0.2711, 0.7003], ["O", 0.3562, 0.3096, 0.4031], ["O", 0.5809, 0.789, 0.9434], ["Zn", 0.2337, 0.2862, 0.7998], ["Zn", 0.9893, 0.631, 0.2264], ["O", 0.2501, 0.2556, 0.6235], ["Zn", 0.6012, 0.2783, 0.664], ["Zn", 0.8746, 0.9224, 0.8828], ["Zn", 0.0801, 0.4386, 0.1093], ["Zn", 0.7589, 0.7234, 0.1846], ["Zn", 0.8604, 0.0582, 0.2698]]}, "structure_after_r2scan": {"lattice_angstrom": [[11.701, -0.181, -0.066], [-0.181, 12.068, -0.115], [-0.066, -0.115, 11.913]], "sites_fractional": [["Zn", 0.0201, 0.6588, 0.76], ["O", 0.2327, 0.6797, 0.4191], ["O", 0.0978, 0.7533, 0.6506], ["Zn", 0.3181, 0.0691, 0.2044], ["Zn", 0.6789, 0.679, 0.476], ["Zn", 0.3226, 0.9027, 0.3811], ["O", 0.1471, 0.4219, 0.7723], ["O", 0.0332, 0.5937, 0.07], ["Zn", 0.2123, 0.2519, 0.4596], ["O", 0.9732, 0.0376, 0.1601], ["Y", 0.1586, 0.9898, 0.9438], ["Zn", 0.9419, 0.5438, 0.5099], ["O", 0.2142, 0.9636, 0.2719], ["Y", 0.9858, 0.3296, 0.3279], ["Zn", 0.4755, 0.0591, 0.4929], ["O", 0.4158, 0.5077, 0.5501], ["Zn", 0.4894, 0.3434, 0.8722], ["Zn", 0.6379, 0.5023, 0.0809], ["O", 0.8806, 0.4316, 0.9179], ["Zn", 0.714, 0.6953, 0.91], ["Zn", 0.6566, 0.8904, 0.0586], ["Zn", 0.7036, 0.2951, 0.2656], ["O", 0.5133, 0.7156, 0.4546], ["Zn", 0.9791, 0.4116, 0.7945], ["O", 0.8157, 0.8763, 0.0137], ["O", 0.6705, 0.5577, 0.8168], ["Zn", 0.6642, 0.8926, 0.3774], ["O", 0.7037, 0.2665, 0.544], ["O", 0.384, 0.7295, 0.6583], ["O", 0.7593, 0.4187, 0.1706], ["O", 0.5063, 0.1793, 0.9053], ["O", 0.3096, 0.9971, 0.0542], ["O", 0.2417, 0.4285, 0.111], ["O", 0.697, 0.5607, 0.5811], ["O", 0.1085, 0.847, 0.0485], ["Zn", 0.9562, 0.8758, 0.1072], ["O", 0.3453, 0.9477, 0.5327], ["Zn", 0.0804, 0.0384, 0.2948], ["Zn", 0.9475, 0.1517, 0.0512], ["Zn", 0.2652, 0.5211, 0.8446], ["Zn", 0.109, 0.7215, 0.5011], ["O", 0.3026, 0.7001, 0.0628], ["Y", 0.5243, 0.5902, 0.6997], ["Zn", 0.7967, 0.5894, 0.7138], ["O", 0.4319, 0.9689, 0.81], ["O", 0.9951, 0.3014, 0.1278], ["O", 0.0807, 0.1777, 0.3938], ["O", 0.3849, 0.8256, 0.2593], ["O", 0.6402, 0.8323, 0.2184], ["Zn", 0.5475, 0.0854, 0.7732], ["O", 0.1199, 0.4049, 0.4674], ["Zn", 0.8487, 0.3501, 0.0564], ["Zn", 0.3342, 0.5616, 0.1358], ["O", 0.9022, 0.8988, 0.7313], ["Zn", 0.8309, 0.2271, 0.651], ["Zn", 0.7552, 0.1457, 0.8726], ["O", 0.6125, 0.3751, 0.9804], ["O", 0.1655, 0.6525, 0.8439], ["Zn", 0.7561, 0.5034, 0.3079], ["O", 0.9173, 0.7681, 0.2235], ["O", 0.7729, 0.8155, 0.4764], ["Zn", 0.6112, 0.2123, 0.0367], ["O", 0.6907, 0.6398, 0.3131], ["O", 0.7262, 0.269, 0.7725], ["Zn", 0.8974, 0.589, 0.9784], ["O", 0.7875, 0.1976, 0.0193], ["O", 0.5769, 0.0255, 0.0644], ["O", 0.6969, 0.0183, 0.7933], ["Zn", 0.9085, 0.8153, 0.3853], ["Zn", 0.7438, 0.1443, 0.4454], ["O", 0.0649, 0.4948, 0.2707], ["O", 0.5027, 0.5876, 0.1136], ["Zn", 0.3621, 0.6553, 0.5092], ["Zn", 0.4874, 0.8353, 0.5757], ["O", 0.3295, 0.3649, 0.9009], ["Zn", 0.2704, 0.8483, 0.1425], ["O", 0.8766, 0.6762, 0.8402], ["Zn", 0.4425, 0.0352, 0.9685], ["Zn", 0.0422, 0.1345, 0.7642], ["Zn", 0.5734, 0.0497, 0.2225], ["Zn", 0.1446, 0.6958, 0.9994], ["Zn", 0.4525, 0.6735, 0.9786], ["Zn", 0.4583, 0.2333, 0.2991], ["O", 0.4731, 0.143, 0.6371], ["O", 0.9766, 0.6696, 0.4186], ["O", 0.0997, 0.0486, 0.6313], ["O", 0.7034, 0.0387, 0.3244], ["Zn", 0.2512, 0.7577, 0.7444], ["O", 0.7534, 0.6246, 0.0537], ["O", 0.5921, 0.9525, 0.5178], ["O", 0.3211, 0.2259, 0.1719], ["Y", 0.508, 0.7018, 0.2662], ["Zn", 0.1062, 0.3686, 0.6201], ["O", 0.6187, 0.781, 0.692], ["Zn", 0.3773, 0.3656, 0.612], ["Zn", 0.537, 0.8519, 0.809], ["Zn", 0.994, 0.0713, 0.5094], ["O", 0.4446, 0.0728, 0.3304], ["Zn", 0.0573, 0.9024, 0.6924], ["Zn", 0.3113, 0.2976, 0.0363], ["O", 0.5057, 0.388, 0.7155], ["Zn", 0.7093, 0.419, 0.5048], ["O", 0.4137, 0.5878, 0.846], ["O", 0.9807, 0.0703, 0.906], ["O", 0.3537, 0.522, 0.3005], ["O", 0.6124, 0.4032, 0.3669], ["O", 0.9479, 0.5265, 0.6696], ["O", 0.9558, 0.9704, 0.3832], ["O", 0.8592, 0.4378, 0.4179], ["O", 0.578, 0.2193, 0.1959], ["Zn", 0.1931, 0.5292, 0.3751], ["Y", 0.2934, 0.0438, 0.6862], ["Y", 0.748, 0.9219, 0.6335], ["O", 0.2056, 0.1367, 0.8345], ["Zn", 0.2925, 0.3685, 0.2541], ["O", 0.8356, 0.2181, 0.3212], ["O", 0.2011, 0.9078, 0.7896], ["Zn", 0.7182, 0.4105, 0.8576], ["Zn", 0.4662, 0.4552, 0.4039], ["O", 0.8377, 0.0848, 0.5686], ["O", 0.9847, 0.2718, 0.6983], ["O", 0.3564, 0.3093, 0.3972], ["O", 0.579, 0.782, 0.9475], ["Zn", 0.2306, 0.2851, 0.7956], ["Zn", 0.9994, 0.6346, 0.2401], ["O", 0.2539, 0.2611, 0.6226], ["Zn", 0.5905, 0.2648, 0.6599], ["Zn", 0.8642, 0.9343, 0.8783], ["Zn", 0.0782, 0.4445, 0.1085], ["Zn", 0.7596, 0.7218, 0.1851], ["Zn", 0.8553, 0.0586, 0.2696]]}, "run_times": ["r²SCAN and HSE06 on the channel's crystal in our DFT code (8 atoms): 8 s on 16 vCPUs (Intel Xeon).", "melt, quench and vibrations of the glass with PET-MAD, 6 runs (131 atoms): 2,338 to 2,551 s each on 4 vCPUs (AMD EPYC).", "r²SCAN relaxation of the glass in our DFT code, 6 runs (131 atoms): 335 to 768 s each on 16 vCPUs (Intel Xeon).", "levels of the glass in our DFT code, once with HSE06 and twice with dielectric-dependent PBE0, 6 runs (131 atoms): 613 to 1,417 s each on 16 vCPUs (AMD EPYC, Intel Xeon).", "melt and quench of the insulator on the channel with PET-MAD, 10 runs (305 atoms): 718 to 2,008 s each on 16 vCPUs (AMD EPYC, Intel Xeon).", "r²SCAN relaxation of the stack in our DFT code, 10 runs (401 atoms): 384 to 842 s each on 16 vCPUs (Intel Xeon)."]}